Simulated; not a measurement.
{"property": "XPS core-level shifts at a defect", "host": "cubic BN", "formula": "BN", "space_group": "F-43m", "defect": "C on a site of B next to an interstitial H", "symbol": "C_B–H_i(-2)", "charge": -2, "series": ["Core-level shifts of C in cubic BN", "Core-level shifts of the host's atoms around a guest on a site of B next to an interstitial H in cubic BN"], "method": "Every value is calculated by DFT, and not measured, in the plane-wave PAW program VASP 6.6.1. The cell has 216 sites, on a lattice from r²SCAN in our DFT code, with one mean-value k-point, a cutoff of 410 eV and the PAW files B_GW, C, H and N. The start is the lowest state of this charge in an earlier search of many sites, shapes and spins, in r²SCAN and HSE06. Its relaxation is in the meta-GGA r²SCAN, as a closed shell. That state's bonds, charges and core levels are used to choose at most three atoms, within 5.5 Å of the defect. On that structure, r²SCAN, the screened hybrid HSE06 and the GGA PBEsol give each one's binding energy as the difference of two total energies (ΔSCF), without and with a whole core hole. Its electron leaves the cell, the valence electrons relax, and the atoms and the other core electrons are held. The hole has no spin, and there is no spin–orbit coupling. Such an energy holds a constant of the PAW file, so only its shift is given, from a reference in the same supercell. Our own code aligns each cell with the perfect one by its far atoms' core levels, and takes out the potential of a charged defect's images, as Kumagai and Oba's point charges (Phys. Rev. B 89, 195205) in the crystal's calculated static permittivity. Bader charges are from critic2, with the smooth valence density summed in the whole density's basins, so they can differ from all-electron ones. The warm-ups start from neutral atoms' density, which in a charged cell draws a harmless warning from VASP's mixer (BRMIX).", "definitions": "A positive shift is to a higher binding energy. It's that between two peaks of one sample, with one Fermi level, in the limit of few defects. A defect that moves the Fermi level also moves all the peaks together, which isn't counted. A charged defect's own potential is counted, with no screening by free carriers or by a nearby defect of the other sign. The initial-state part is from the Kohn–Sham core level in the ground state, and the screening part is the rest, which is negative where the electrons screen the hole better than at the reference. The final state is the one that an SCF with a closed shell reached, and there are no satellites, widths or intensities. Few atoms lie beside a dilute defect, so a shift doesn't show that its peak could be seen. A small v is a vacancy.", "lab_check": "This method missed its lab check, whose mark was a mean miss of 25%. On 36 shifts of a host's atom with one or two known bonds changed, r²SCAN's mean miss was 0.63 eV, or 56% of the measured shifts' mean size (59% in HSE06 and 52% in PBEsol). Of the 34 that were measured at 0.3 eV or more, it gave 33 the right sign and 1 almost no shift, but it gave the smaller shift of Si–H in silicon the wrong sign. All are lines of O, C, Si, Ge or As, so no metal's line was checked, and none was measured at a lone defect in a bulk crystal. They are of the same bond at a surface, at an interface or in a film, where its strain, screening and charge differ. Our shift was too large in 13 of the 14 where our defect was charged (mostly O–H), and too small in 15 of the 22 where it was neutral. On 6 shifts between two forms of a guest, mostly in heavily doped or implanted samples, r²SCAN's mean miss was 2.55 eV (89%), with every sign right. Most of that miss is from two shifts in SiO₂ between forms of opposite charge, which it made about 2.5 times too large.", "known_error": "In our tests in r²SCAN, a cell about twice as large moved 35 shifts at 16 charged defects by a mean 0.02 eV (1.5% of their mean size) and at most 0.08, and 12 shifts at 6 neutral ones by a mean 0.04 eV (6%) and at most 0.15, at a deep defect in silicon. A cutoff of 600 eV with harder PAW files for the light elements moved 20 shifts by a mean 0.01 eV (0.7%). Like atoms' core levels in the perfect cells differ by up to 0.04 eV, and mostly by under 0.01, so a shift of under 0.1 eV means little. Searching 61 defects again, with three times the random moves, found a lower state at 7 of their 183 stable charges (4%).", "notes": ["H has no core level.", "In our test on one pair of gas molecules, the frozen core of this PAW file for B made the B 1s shift 7% larger than all-electron ΔSCF's in PySCF."], "lines": [{"line": "C 1s", "atom": "C2", "which": "the defect's own C", "neighbours_in_r²SCAN": "1 H at 1.03 Å, 2 N at 1.47 Å and 1 B at 1.59 Å", "Bader_charge_in_r²SCAN_e": -0.03, "against": "the line of C_N(-1) in the same crystal", "shift_eV": {"r²SCAN": 2.16, "HSE06": 2.2, "PBEsol": 2.04}, "agreement_between_methods": "The three methods agree on the sign. They span 0.16 eV, or 8% of their mean size.", "parts_in_r²SCAN_eV": {"initial_state": 2.18, "screening": -0.02}, "alignment_and_images_included_in_r²SCAN_eV": -0.46, "reference_sites_in_r²SCAN": [{"neighbours": "4 B at 1.55 Å", "Bader_charge_e": -2.47}]}, {"line": "B 1s", "atom": "B6", "which": "the B whose bonds the defect changes most, or one of several such, which is on or near a site of its own, 1.6 Å from the nearest part of the defect", "neighbours_in_r²SCAN": "3 N at 1.46 to 1.60 Å and 1 C at 1.59 Å", "Bader_charge_in_r²SCAN_e": 2.15, "against": "the line of B in the perfect crystal", "shift_eV": {"r²SCAN": -2.86, "HSE06": -2.89, "PBEsol": -2.79}, "agreement_between_methods": "The three methods agree on the sign. They span 0.10 eV, or 4% of their mean size.", "parts_in_r²SCAN_eV": {"initial_state": -2.74, "screening": -0.12}, "alignment_and_images_included_in_r²SCAN_eV": -0.96, "reference_sites_in_r²SCAN": [{"neighbours": "4 N at 1.56 Å", "Bader_charge_e": 2.19}]}, {"line": "N 1s", "atom": "N4", "which": "the N whose bonds the defect changes most, or one of several such, which is on or near a site of its own, 1.5 Å from the nearest part of the defect", "neighbours_in_r²SCAN": "1 C at 1.47 Å and 3 B at 1.51 to 1.62 Å", "Bader_charge_in_r²SCAN_e": -1.93, "against": "the line of N in the perfect crystal", "shift_eV": {"r²SCAN": -0.69, "HSE06": -0.69, "PBEsol": -0.68}, "agreement_between_methods": "The three methods agree on the sign. They span 0.01 eV, or 1% of their mean size.", "parts_in_r²SCAN_eV": {"initial_state": -0.6, "screening": -0.09}, "alignment_and_images_included_in_r²SCAN_eV": -0.97, "reference_sites_in_r²SCAN": [{"neighbours": "4 B at 1.56 Å", "Bader_charge_e": -2.19}]}], "structure_in_r²SCAN": {"shape": "One H lies between the sites, with 1 C at 1.03 Å and 1 N at 1.53 Å. One C lies 0.66 Å from a 4-fold site of B, with 1 H at 1.03 Å, 2 N at 1.47 Å and 1 B at 1.59 Å. Those two atoms are 1.03 Å apart. Of the host's other atoms, these have drawn apart: N–B from 1.56 to 2.39 Å.", "largest_force_eV_per_Å": 0.03, "triplet_above_the_closed_shell_at_this_structure_and_k_point_eV": 2.81, "nearest_and_most_shifted_atoms": {"columns": "atom, x, y and z (Å from the defect's middle), Bader charge (e), and initial-state shift (eV; B 1s, C 1s and N 1s) from its own site in the perfect crystal, or for one of the defect's own atoms from its reference", "rows": ["H1 0.176 -0.174 -0.453 +0.21 –", "C2 -0.175 0.174 0.453 -0.03 +2.18", "N3 1.014 0.834 1.008 -1.93 -0.61", "N4 -0.838 -1.018 1.005 -1.93 -0.60", "N5 1.137 -1.143 -1.148 -2.18 -3.48", "B6 -1.274 1.270 0.131 +2.15 -2.74", "N7 -1.034 1.027 -1.292 -2.22 -4.64", "B8 0.122 1.766 1.837 +2.21 -1.07", "B9 -1.770 -0.126 1.836 +2.21 -1.06", "B10 1.885 -0.136 -1.908 +2.20 -1.55", "B11 0.131 -1.890 -1.908 +2.20 -1.55", "B12 0.012 1.731 -1.944 +2.21 -1.96", "B13 -1.736 -0.017 -1.944 +2.21 -1.97", "N14 -0.823 0.818 2.706 -2.19 -0.99", "B15 1.891 -1.895 -0.137 +2.20 -1.41", "B16 1.916 -0.106 1.772 +2.20 -1.01", "N17 -0.829 2.683 -2.870 -2.19 -1.62", "N18 -2.688 0.824 -2.871 -2.19 -1.62", "N19 -2.729 2.725 -1.086 -2.19 -3.60"]}, "references": {"C_N(-1)": "One C lies on a 4-fold site of N, with 4 B at 1.55 Å."}, "primitive_cell_Å": ["1.8049 -1.8049 0.0000", "-1.8049 0.0000 -1.8049", "1.8049 1.8049 0.0000"], "supercell_matrix": [[-3, 0, 3], [-3, 0, -3], [-3, -6, -3]], "nearest_image_Å": 10.8}, "run_times": ["r²SCAN relaxation in VASP, with core levels and a triplet's single point, 2 runs (216 to 217 atoms): 318 to 518 s each on 16 vCPUs (AMD EPYC).", "r²SCAN relaxation of the perfect cell in VASP, with core levels (216 atoms): 154 s on 16 vCPUs (AMD EPYC).", "r²SCAN single point in VASP, and its Bader charges in critic2, 3 runs (216 to 217 atoms): 117 to 168 s each on 16 vCPUs (AMD EPYC, Intel Xeon).", "r²SCAN single points without a core hole and with each, in VASP, from a semilocal warm-up, 4 runs (216 to 217 atoms): 161 to 410 s each on 16 vCPUs (AMD EPYC).", "HSE06 single point without a core hole, in VASP, from a semilocal warm-up, 3 runs (216 to 217 atoms): 381 to 555 s each on 16 vCPUs (AMD EPYC, Intel Xeon).", "HSE06 single point with a core hole, in VASP, from a semilocal warm-up, 6 runs (216 to 217 atoms): 319 to 1,788 s each on 16 vCPUs (AMD EPYC, Intel Xeon).", "PBEsol single points without a core hole and with each, in VASP, from a semilocal warm-up, 4 runs (216 to 217 atoms): 101 to 207 s each on 16 vCPUs (AMD EPYC).", "PBEsol single point without a core hole, in VASP, from a semilocal warm-up (216 atoms): 150 s on 16 vCPUs (AMD EPYC)."]}